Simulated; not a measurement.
{"formula": "Sr2Au3In6", "space_group": "P-62m", "property": "Bader charges", "method": {"name": "r²SCAN, with Bader's analysis of the density", "program": "our DFT code", "known_error": "In our tests on over 100 crystals, our DFT code's and VASP's mean charges of an element differed by 0.01 e in the median, and by about 0.3 e at most, in perchlorates, where our DFT code's match a calculation with all the electrons."}, "notes": ["Sites are numbered by element in the order of the structure's list, and are given only where an element's atoms differ by 0.05 e or more.", "A Bader charge is not an oxidation state: in a salt it's usually smaller, and in an alloy it also counts how the atoms share the space.", "Our own script averages the atoms' charges, and gives any maximum of the density on a bond between two like atoms of a non-metal or metalloid to those atoms.", "Electrons between the atoms, as in an electride, count as an atom's unless the density has a maximum there.", "The values leave out spin–orbit coupling."], "values": {"mean_charges_e": {"Sr": 1.46, "Au": -1.22, "In": 0.13}, "charges_of_unlike_sites_e": {"In1": 0.05, "In2": 0.21}, "mean_basin_volumes_Å3": {"Sr": 20.6, "Au": 31.2, "In": 25.2}}, "structure": {"cell": {"a": 8.511, "c": 4.555}, "sites": [["Sr", "2c", "1/3", "2/3", 0], ["Au", "3g", 0.3777, 0, 0.5], ["In", "3f", 0.2001, 0, 0], ["In", "3g", 0.6959, 0, 0.5]], "relaxed_in": "r²SCAN", "starting_structure": "a calculated one from the Alexandria database"}, "ground_state": {"method": "r²SCAN", "program": "our DFT code", "energy_above_hull_meV_per_atom": 15, "magnetic_order": "none"}, "run_times": {"this_property": ["Our DFT code, r²SCAN single point with Bader charges (11 atoms, 396 k-points): 40 s on 4 vCPUs (AMD EPYC)."]}}